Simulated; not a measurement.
{"formula": "RhPdPtSn", "space_group": "Pmmm", "property": "plasma frequency and Fermi velocity", "method": {"name": "r²SCAN", "program": "The DFT code and BoltzTraP2 26.3.1", "known_error": "In our tests on 28 metals, its plasma frequencies missed the measured ones by 13% in the median and were mostly too high, most of all in the magnets Fe and FeSn, at 1.7 and 2.6 times the measured."}, "notes": ["BoltzTraP2 interpolated the bands from 1296 irreducible k-points. The sums over the Fermi surface are at 300 K, without spin–orbit coupling. The plasma frequency is Drude's, unscreened. All electrons are taken to have one mean free path λ, which isn't calculated. Correlations that make electrons heavier are left out."], "structure": {"cell": {"a": 3.915, "b": 3.967, "c": 4.063}, "sites": [["Rh", "1a", 0, 0, 0], ["Pd", "1d", 0.5, 0, 0.5], ["Pt", "1g", 0, 0.5, 0.5], ["Sn", "1f", 0.5, 0.5, 0]], "relaxed_in": "r²SCAN", "starting_structure": "a calculated one from the Alexandria database"}, "values": {"plasma_frequency_eV": 3.93, "rms_fermi_velocity_1e5_m_per_s": 3.05, "resistivity_times_mean_free_path_1e-16_ohm_m2": 10.5, "lowest_plasma_frequency_eV": 3.75, "highest_plasma_frequency_eV": 4.04, "resistivity_times_mean_free_path_along_best_axis_1e-16_ohm_m2": 10.4, "resistivity_times_mean_free_path_along_worst_axis_1e-16_ohm_m2": 10.7}, "ground_state": {"method": "r²SCAN", "program": "dft", "energy_above_hull_meV_per_atom": 39, "magnetic_order": "none"}, "notes_on_the_results": {"notes": ["The plasma frequency is 4.04 eV along b, 3.99 along a and 3.75 along c, with a root mean square of 3.93. On their own k-mesh, these sums have 1.00 states per eV and atom at the Fermi level.", "The resistivity times λ is 10.4 × 10⁻¹⁶ Ω m² along a, 10.4 along b and 10.7 along c, with a harmonic mean of 10.5."]}, "run_times": {"this_property": ["r²SCAN single point with band energies, 4 runs (4 atoms, 686 k-points): from 15 s (bands at 200 k-points) to 18 s (bands at 320 k-points) on 4 vCPUs (AMD EPYC), summing to 67 s.", "r²SCAN single point with band energies (4 atoms, 686 k-points, bands at 1,296 k-points): 9 s on 16 vCPUs (AMD EPYC).", "BoltzTraP2, band interpolation and Boltzmann transport, 3 runs (4 atoms, 7 bands): from 6 s (200 irreducible k-points) to 15 s (1,296 irreducible k-points) on 4 vCPUs (AMD EPYC), summing to 28 s.", "Together these used 8.7 vCPU-minutes."]}}